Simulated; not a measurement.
{"formula": "Pm2ScRhO6", "space_group": "P2_1/c", "property": "effective masses", "method": {"name": "r²SCAN without spin–orbit coupling or phonons, as the bare bands' conductivity masses, averaged over each edge's carriers at 300 K", "program": "Our DFT code and BoltzTraP2 26.3.1"}, "notes": ["A carrier's mass is the harmonic mean over directions.", "The distance to the next band is the least at one k-point, among the states within 0.1 eV of the edge.", "Real 4f levels, which are left out, can lie within the gap, and then take the place of a band edge.", "Coordinates of k are in the reciprocal axes of the conventional cell.", "The remaining notes are on the crystal's structure and ground state.", "Pm is calculated as trivalent, with its 4f electrons held in the core, so their moment and levels are left out. Its PAW file is pslibrary's, regenerated with an added f projector that was set by agreement with VASP.", "The gap in r²SCAN is usually too narrow, but the 4f levels that are left out, above all Pr's and Tb's, can really lie inside a wide gap, and make the real one narrower still."], "caution": "Some of these results are doubtful; see the notes after them.", "values": {"electron_mass_mₑ": 1.2, "electron_masses_by_direction_mₑ": {"at 5° from the normal to the ab plane": 0.86, "at 5° from a": 1.5, "along b": 1.5}, "electron_density_of_states_mass_mₑ": 2.4, "effective_density_of_conduction_states_at_300_K_per_cm3": 9.2e+19, "conduction_bottom_at": "Γ", "distance_to_the_next_conduction_band_eV": 0.0, "hole_mass_mₑ": 3.7, "hole_masses_by_direction_mₑ": {"at 23° from [101]": 3.5, "along b": 3.5, "at 12° from [10−1]": 4.3}, "hole_density_of_states_mass_mₑ": 4.7, "effective_density_of_valence_states_at_300_K_per_cm3": 2.5e+20, "valence_top_at": "zone-boundary point k = (0.5, 0, 0)", "distance_to_the_next_valence_band_eV": 0.0}, "structure": {"cell": {"a": 5.464, "b": 5.761, "c": 9.496, "beta": 124.18}, "sites": [["Pm", "4e", 0.2695, 0.0648, 0.7506], ["Sc", "2a", 0, 0, 0], ["Rh", "2d", 0.5, 0, 0.5], ["O", "4e", 0.1458, 0.0363, 0.2527], ["O", "4e", 0.2517, 0.7003, 0.0546], ["O", "4e", 0.3605, 0.2001, 0.0534]], "relaxed_in": "r²SCAN", "starting_structure": "a calculated one from the Alexandria database"}, "ground_state": {"method": "r²SCAN", "program": "our DFT code", "energy_above_hull_meV_per_atom": 2, "magnetic_order_without_4f_moments": "none"}, "notes_on_the_results": {"notes": ["HSE06 puts the valence top at zone-boundary point k = (0.5, 0.5, −0.5), so the holes' masses may differ from these.", "The gap of these bands, 2.10 eV, is well under HSE06's, 3.62, but HSE06 can overstate the gaps of such compounds, so either may be the nearer."], "on_the_method": {"known_error": "We have no test on bands as narrow as its holes', whose masses depend strongly on the functional, and whose real carriers often hop as small polarons."}}, "run_times": {"this_property": ["Our DFT code, r²SCAN single point with band energies, 6 runs (20 atoms, 36 k-points): from 5 s (bands at 67 k-points) to 39 s (bands at 320 k-points) on 16 vCPUs, summing to 1.9 min.", "BoltzTraP2, band interpolation and Boltzmann transport (20 atoms, 10 bands, 660 irreducible k-points): 32 s on 4 vCPUs (Intel Xeon).", "Together these used 32 vCPU-minutes."]}}